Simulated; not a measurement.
{"formula": "C10H18N2O8Zn", "space_group": "P2_1/c", "property": "Bader charges", "method": {"name": "r²SCAN+rVV10, with Bader's analysis of the density", "program": "our DFT code", "known_error": "In our tests on over 100 crystals, our DFT code's and VASP's mean charges of an element differed by 0.01 e in the median, and by about 0.3 e at most, in perchlorates, where our DFT code's match a calculation with all the electrons."}, "notes": ["Sites are numbered by element in the order of the structure's list, and are given only where an element's atoms differ by 0.05 e or more.", "A Bader charge is not an oxidation state: in a salt it's usually smaller, and in an alloy it also counts how the atoms share the space.", "Our own script averages the atoms' charges, and gives any maximum of the density on a bond between two like atoms of a non-metal or metalloid to those atoms.", "The remaining notes are on the crystal's structure and ground state.", "The gap in r²SCAN+rVV10 is typically 20 to 30% too narrow, by our tests."], "caution": "The crystal's structure or ground state is in some doubt; see the notes after the results.", "structure": {"cell": {"a": 8.327, "b": 11.795, "c": 7.905, "beta": 114.98}, "sites": [["N", "4e", 0.4272, 0.2171, 0.0264], ["H", "4e", 0.1146, 0.7065, 0.5533], ["H", "4e", 0.1226, 0.6594, 0.745], ["H", "4e", 0.162, 0.2411, 0.9423], ["H", "4e", 0.3265, 0.1233, 0.4184], ["H", "4e", 0.3104, 0.6843, 0.2906], ["H", "4e", 0.374, 0.6289, 0.5176], ["H", "4e", 0.4514, 0.563, 0.364], ["H", "4e", 0.4686, 0.6216, 0.8747], ["H", "4e", 0.5286, 0.1601, 0.4082], ["Zn", "2a", 0, 0, 0], ["C", "4e", 0.0077, 0.0352, 0.3829], ["C", "4e", 0.0345, 0.5785, 0.9665], ["C", "4e", 0.2677, 0.1774, -0.0042], ["C", "4e", 0.418, 0.6437, 0.4075], ["C", "4e", 0.4541, 0.1646, 0.4932], ["O", "4e", 0.0183, 0.0802, 0.2449], ["O", "4e", 0.0773, 0.6731, 0.9265], ["O", "4e", 0.1451, 0.6391, 0.6349], ["O", "4e", 0.239, 0.0771, 0.0234]], "relaxed_in": "r²SCAN+rVV10", "starting_structure": "a measured one from the Crystallography Open Database"}, "values": {"mean_charges_e": {"N": -1.31, "H": 0.2, "Zn": 1.45, "C": 0.77, "O": -1.26}, "charges_of_unlike_sites_e": {"H1": 0.64, "H2": 0.64, "H3": 0.1, "H4": 0.08, "H5": 0.05, "H6": 0.08, "H7": 0.07, "H8": 0.06, "H9": 0.04, "C1": 0.88, "C2": 0.85, "C3": 1.5, "C4": 0.31, "C5": 0.32}, "mean_basin_volumes_Å3": {"N": 12.1, "H": 5.2, "Zn": 8.8, "C": 8.5, "O": 16.1}}, "ground_state": {"method": "r²SCAN+rVV10", "program": "our DFT code", "energy_above_hull_meV_per_atom": 180, "magnetic_order": "none"}, "notes_on_the_results": {"notes": ["The basins leave out 3% of the cell, where the density is under 0.001 electrons per bohr³.", "The remaining notes are on the crystal's structure and ground state.", "The crystal's relaxation moved far from the starting structure.", "Its volume ends 5% smaller than in the measured structure from which it began. The calculation leaves out thermal and zero-point expansion."]}, "run_times": {"this_property": ["Our DFT code, r²SCAN+rVV10 single point with Bader charges (78 atoms, 60 k-points): 44 s on 16 vCPUs (AMD EPYC)."]}}